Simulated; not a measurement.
{"formula": "C23H28N2O5", "space_group": "C2", "property": "refractive index and optical absorption", "method": {"name": "r²SCAN+rVV10 by independent particles, moved to HSE06's gap, without excitons, local fields, phonons or spin–orbit coupling", "program": "dft", "known_error": "In our tests on three crystals of molecules or rare-gas atoms the refractive index was 6 to 9% too high, partly because their relaxed cells are denser than the measured ones."}, "notes": ["Local fields, which are strong in a molecule or a molecular ion, would lower the index most along its bonds, and can halve the birefringence, though they hardly changed a carbonate's.", "The onsets rest on HSE06's gap, which is too narrow in such crystals, and leave out excitons, which lower a real edge and so take back much of that error, or reverse it. In our two tests, that gap lay 0.3 and 0.4 eV above the measured edge of absorption.", "Coordinates of k are in the reciprocal axes of the conventional cell.", "The remaining notes are on the crystal's structure and ground state.", "In a crystal of molecules, the gap in r²SCAN+rVV10 was typically 35 to 45% narrower than by G₀W₀ in our tests."], "structure": {"cell": {"a": 19.354, "b": 4.746, "c": 13.66, "beta": 125.07}, "sites": [["C", "2a", 0, 0, 0], ["C", "4c", 0.0035, 0.8946, 0.2312], ["C", "4c", 0.039, 0.1976, 0.4052], ["C", "4c", 0.0559, 0.1166, 0.3226], ["C", "4c", 0.066, 0.0106, 0.8939], ["C", "4c", 0.0873, 0.4034, 0.4905], ["C", "4c", 0.1274, 0.2029, 0.8919], ["C", "4c", 0.1225, 0.2476, 0.3275], ["C", "4c", 0.1533, 0.5316, 0.4943], ["C", "4c", 0.1706, 0.4542, 0.4125], ["C", "4c", 0.2159, 0.2646, 0.8277], ["C", "4c", 0.252, 0.0885, 0.7758], ["H", "4c", 0.0121, 0.0942, 0.5974], ["H", "4c", 0.0267, 0.7606, 0.7387], ["H", "4c", 0.0331, 0.3665, 0.9558], ["H", "4c", 0.0431, 0.759, 0.218], ["H", "4c", 0.0738, 0.4636, 0.5544], ["H", "4c", 0.1019, 0.8261, 0.9468], ["H", "4c", 0.1368, 0.1857, 0.2644], ["H", "4c", 0.1912, 0.6915, 0.5607], ["H", "4c", 0.1826, 0.4513, 0.7739], ["H", "4c", 0.2025, 0.0217, 0.685], ["H", "4c", 0.2221, 0.5562, 0.4158], ["H", "4c", 0.2019, 0.713, 0.2276], ["H", "4c", 0.2155, 0.4049, 0.1679], ["H", "4c", 0.236, 0.8325, 0.0814], ["O", "2a", 0, 0.7374, 0], ["O", "4c", 0.1498, 0.4306, 0.9408], ["O", "4c", 0.1555, 0.0913, 0.8313], ["N", "4c", 0.0335, 0.1526, 0.9526]], "relaxed_in": "r²SCAN+rVV10", "starting_structure": "a measured one from the Crystallography Open Database"}, "values": {"refractive_index_at_long_wavelengths": 1.66, "electronic_permittivity": 2.77, "refractive_index_at_589_nm": 1.69, "refractive_index_at_589_nm_by_polarisation": {"at 59° from a": 1.63, "along b": 1.68, "at 23° from c": 1.76}, "birefringence_at_long_wavelengths": 0.127, "birefringence_at_589_nm": 0.135, "abbe_number": 34, "onset_of_direct_absorption_at_1_per_μm_eV": 5.22, "onset_above_band_gap_eV": 0.41, "onset_of_direct_absorption_at_10_per_μm_eV": 5.35, "direct_absorption_at_589_nm_per_μm": 0, "efficiency_of_an_ideal_solar_cell_0.5_μm_thick_by_direct_absorption_percent": 0.0}, "ground_state": {"method": "r²SCAN+rVV10", "program": "dft", "energy_above_hull_meV_per_atom": 148, "magnetic_order": "none"}, "notes_on_the_results": {"notes": ["Every transition is moved up by 1.00 eV, which makes the least direct gap 5.09 eV, as in HSE06. The band gap in HSE06 is 4.81 eV, and without phonons nothing is absorbed between the two.", "The transition across r²SCAN+rVV10's least direct gap, at the zone-boundary point k = (1, 0, −0.5), is weak: its Kane energy 2|p|²/m is 0.10 eV, as a mean over polarisations. The first transition at that point whose mean Kane energy is 1 eV or more lies 0.82 eV higher.", "Some polarisation reaches 1 per μm at 5.13 eV, and at 5.42 eV all of them do, a spread of 0.29 eV. The first polarisation lies nearly perpendicular to the bc plane and the last at 17° from a, 62° apart.", "Up to 12 eV, the mean ε₂, smoothed by 0.1 eV, has peaks of 3.9 at 6.3 eV, 1.4 at 7.9 eV and 1.2 at 9.1 eV.", "The remaining notes are on the crystal's structure and ground state.", "Its volume ends 9% smaller than in the measured structure from which it began. The calculation leaves out thermal and zero-point expansion."]}, "run_times": {"this_property": ["HSE06 single point with band energies (58 atoms, 16 k-points, bands at 6 k-points): 43 s on 16 vCPUs (AMD EPYC).", "r²SCAN+rVV10 single point with independent-particle optics (58 atoms, 40 k-points, 20-point k-mesh for the optics, 211 bands, k·p interpolation between the k-points): 48 s on 16 vCPUs (AMD EPYC).", "r²SCAN+rVV10 single point with independent-particle optics (58 atoms, 40 k-points, 1 k-point for the optics, 85 empty bands): 27 s on 16 vCPUs (AMD EPYC).", "Together these used 31 vCPU-minutes."]}}